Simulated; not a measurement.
{"formula": "MoN", "space_group": "P6_3mc", "property": "vacancy", "of": {"defect": "Mo vacancy", "charge": 0}, "method": {"name": "r²SCAN supercell, relaxed in a fixed cell", "program": "dft", "known_error": "In 25 pure metals the vacancy's energy was 0.3 eV from the measured one on average and up to 1.1 eV off; no alloy or metallic compound was checked, and of magnetic compounds only two oxides, whose O vacancies were 0.3 and 0.9 eV too high."}, "notes": ["An element's sites are numbered in the order in which the structure lists them."], "structure": {"cell": {"a": 5.737, "c": 5.638}, "sites": [["Mo", "2a", 0, 0, 0], ["Mo", "6c", 0.4858, 0.5142, 0.0066], ["N", "2b", "1/3", "2/3", 0.7313], ["N", "6c", 0.1665, 0.8335, 0.263]], "relaxed_in": "r²SCAN", "starting_structure": "a measured one from the Crystallography Open Database"}, "values": {"formation_energy_with_its_atom_put_in_its_element_eV": null, "element_as": null, "change_of_net_moment_muB": null}, "ground_state": {"method": "r²SCAN", "program": "dft", "energy_above_hull_meV_per_atom": 33, "magnetic_order": "none"}, "notes_on_the_results": {"notes": ["Its energy isn't settled. The crystal itself has a lower form, into which the defect lets it relax. With the atom put back, the supercell of 96 atoms relaxes to 5 meV per atom under the crystal, or 0.47 eV in all. There Mo has moved furthest, by 0.15 Å, and to within 0.1 Å the space group is Cmce. In a metal, so small a gain may come from the sampling of k-points. In a supercell of 96 atoms that repeats every 9.9 Å, the calculation gave 1.08 eV for the vacancy on Mo2, against bcc Mo (space group Im-3m). The vacancy is set against the supercell relaxed without it, which lies 0.47 eV under the undistorted crystal. A lone vacancy's energy in this crystal may be very different, so nothing here counts as a value. A learned potential (PET-OMat) gave DFT its first guess."]}, "run_times": {"this_property": ["The learned potential PET-OMat, relaxations of a supercell with a vacancy (95 atoms, 2 defect positions): 51 s on 16 vCPUs (AMD EPYC).", "r²SCAN relaxation in a fixed cell, 3 runs (3×3×3 k-mesh): from 96 s (95 atoms, 5 steps) to 2.9 min (95 atoms, 7 steps) on 16 vCPUs (AMD EPYC), summing to 6.1 min.", "r²SCAN single point, 9 runs: from 16 s (16 atoms, 1,080 k-points) to 5.0 min (96 atoms, 180 k-points) on 16 vCPUs (AMD EPYC), summing to 21 min.", "r²SCAN single point (16 atoms, 162 k-points): 16 s on 4 vCPUs (AMD EPYC).", "Together these used 7.5 vCPU-hours.", "Its runs, timed or not, include those on the perfect crystal, but not any shared ones behind its element's energy."]}}